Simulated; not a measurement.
{"formula": "CsSCN", "space_group": "Pnma", "property": "relaxed structure and ground state", "method": {"name": "vdW-DF3-opt2", "program": "VASP 6.6.1", "in_general": "The crystal is relaxed with density functional theory in VASP, a plane-wave PAW code, using vdW-DF3-opt2, a nonlocal van der Waals functional, with spin. DFT starts from a learned potential's guess (PET-MAD or PET-OMat) where that lies near the starting structure, and from the starting structure too where the guess goes far. A few collinear magnetic orders are tried wherever a moment survives, and the relaxation keeps the starting symmetry unless such an order lowers it. All this is at 0 K, for perfectly ordered crystals, without zero-point energy, spin–orbit coupling or a Hubbard U. VASP gives the energies, forces and stresses, and our own optimiser moves the atoms and the cell, with the stress corrected for the finite cutoff."}, "values": {"volume_Å3_per_atom": 25.27, "density_g_per_cm3": 3.14, "formation_energy_eV_per_atom": -0.522, "band_gap_eV": 4.17, "least_direct_gap_eV": 4.17, "magnetic_order": "none"}, "structure": {"cell": {"a": 7.894, "b": 6.173, "c": 8.297}, "sites": [["Cs", "4c", 0.176, 0.25, 0.1087], ["C", "4c", 0.1688, 0.25, 0.5605], ["N", "4c", 0.2849, 0.25, 0.4694], ["S", "4c", 0.0132, 0.25, 0.6911]], "relaxed_in": "vdW-DF3-opt2", "starting_structure": "a calculated one from the Materials Project", "before_relaxation": {"space_group": "Pnma", "cell": {"a": 8.129, "b": 6.44, "c": 8.51}, "sites": [["Cs", "4c", 0.1805, 0.25, 0.1048], ["C", "4c", 0.1735, 0.25, 0.5589], ["N", "4c", 0.285, 0.25, 0.4678], ["S", "4c", 0.0241, 0.25, 0.6874]]}}, "notes_on_the_results": {"notes": ["Relaxed CsSCN: space group Pnma, 16 atoms in the primitive cell, 25.27 Å³ per atom, 3.14 g/cm³", "Neighbours: Cs has 4 N (1 at 3.11, 1 at 3.15 and 2 at 3.31 Å), 2 C at 3.34 Å and 4 S (1 at 3.64, 1 at 3.70 and 2 at 3.81 Å) [1 more C at 3.75 Å]. C has 1 N at 1.19 Å, 1 S at 1.64 Å (N–C–S 178°) and 2 Cs at 3.34 Å. N has 1 C at 1.19 Å and 4 Cs (1 at 3.11, 1 at 3.15 and 2 at 3.31 Å). S has 1 C at 1.64 Å and 4 Cs (1 at 3.64, 1 at 3.70 and 2 at 3.81 Å).", "Formation energy: −0.522 eV per atom, from bcc Cs (space group Im-3m), graphite (space group P6_3/mmc), N₂ molecules and orthorhombic S₈ (space group Fddd).", "Magnetism: no moments survive from a start with parallel spins.", "Band gap (vdW-DF3-opt2): 4.17 eV, direct, at a point near k = (0, 0.18, 0.5). The valence bands are as high at a point near k = (0, 0, 0.42), to within 0.01 eV. Here k is in the reciprocal axes of the conventional cell."]}, "run_times": {"this_calculation": ["VASP, vdW-DF3-opt2 single point, 2 runs (16 atoms): 51 s (3×3×3 k-mesh, spin-polarised, light settings) and 62 s (48 k-points) on 32 vCPUs (Intel Xeon).", "The learned potential PET-OMat, finite-difference Hessian to precondition DFT's relaxation (16 atoms): 10 s on 4 vCPUs (Intel Xeon).", "VASP, vdW-DF3-opt2 relaxation (16 atoms, 3×3×3 k-mesh, 6 steps): 3.0 min on 32 vCPUs (Intel Xeon).", "VASP, vdW-DF3-opt2 single point with band energies (16 atoms, 24 k-points, bands at 54 k-points): 1.9 min on 32 vCPUs (Intel Xeon).", "Together these used 3.6 vCPU-hours."]}}